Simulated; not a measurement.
{"formula": "Na4FeO4", "space_group": "P-1", "property": "altermagnetism and spin splitting", "method": {"name": "r²SCAN", "program": "dft", "known_error": "Its classing of a given order agreed with a second analysis for all 137 antiferromagnets in our tests, so it is as sure as the calculated order and structure."}, "notes": ["These values belong to the calculated collinear order, which may well not be the real one, and another order would have others.", "The remaining notes are on the crystal's structure and ground state.", "r²SCAN can choose the wrong magnetic order, or give one to a crystal that really has none."], "caution": "The crystal's structure or ground state is in some doubt; see the notes after the results.", "structure": {"cell": {"a": 5.715, "b": 5.725, "c": 8.113, "alpha": 72.37, "beta": 88.15, "gamma": 69.59}, "sites": [["Na", "2i", 0.2088, 0.0972, 0.3653], ["Na", "2i", 0.2277, 0.7529, 0.1638], ["Na", "2i", 0.2635, 0.2991, 0.9821], ["Na", "2i", 0.2771, 0.4528, 0.5672], ["Fe", "2i", 0.2793, 0.9093, 0.7479], ["O", "2i", 0.0306, 0.1885, 0.6157], ["O", "2i", 0.0971, 0.7459, 0.8898], ["O", "2i", 0.4736, 0.068, 0.7981], ["O", "2i", 0.4944, 0.3375, 0.3243]], "relaxed_in": "r²SCAN", "starting_structure": "a measured one from the Crystallography Open Database"}, "values": {"is_altermagnet": false, "largest_spin_moment_within_a_sphere_μB": 2.84}, "measured": ["Measured: ordered moment 3.36 μB (for Fe, 2 K, neutron powder diffraction).", "Measured: ordered moment 3.36 μB (for Fe, give or take 0.12, at 2 K, by neutron diffraction, on a powder)."], "ground_state": {"method": "r²SCAN", "program": "dft", "energy_above_hull_meV_per_atom": 0, "magnetic_order": "antiferromagnetic"}, "notes_on_the_results": {"notes": ["In the calculated order, spins are parallel out to 4.72 Å, and opposed in all of the Fe–Fe pairs at 4.84 Å and in none at 5.09 Å. The real crystal's pattern can be another.", "It isn't an altermagnet, since a translation takes one spin's atoms to the other's, which makes the two spins' bands the same at every k-point. None of the orders that were searched is one.", "The remaining notes are on the crystal's structure and ground state.", "Without a U, the gap in r²SCAN of a compound with moments on an open d shell can be several times too narrow."]}}